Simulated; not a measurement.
{"formula": "Ga2Ti2O7", "space_group": "P2_1/c", "property": "relaxed structure and formation energy", "method": {"name": "r²SCAN", "program": "dft", "known_error": "On oxides and halides in our tests, it missed measured formation enthalpies by 0.07 eV per atom and volumes by 1% on average. Its competing phases and elements may have used any of our builds. Put on one zero, their energies agreed within 0.13 meV per atom in nine of ten, but about one magnetic run in fifty ended in another state."}, "notes": ["A learned potential took the relaxation's first steps, and DFT finished it. No distortion of lower symmetry was looked for, except any that an order of spins or orbitals brings, so the crystal may be unstable against one.", "The hull is built from a list of measured and predicted phases of these elements, in the same method. Most of those were relaxed by a learned potential and then loosely by DFT, which in a few left the potential's cell as it was.", "In our tests the cohesive energies of 22 transition metals missed by 0.4 eV per atom on average, and a compound carries its elements' errors in proportion.", "A label such as O1 counts that element's sites, in the structure's order.", "The formation energy is relative to α-Ga, ω-Ti (lower in r²SCAN than its usual form) and O₂ molecules.", "Our list of phases has no other structure of this formula, so none was compared.", "In a wide-gap oxide of Ti, V, Nb, Ta, Mo or W, the gap in r²SCAN is typically 0 to 15% below the measured edge of absorption, by our tests."], "values": {"formation_energy_eV_per_atom": -2.666, "energy_above_hull_meV_per_atom": 97, "cohesive_energy_eV_per_atom": 5.84, "band_gap_eV": 3.76, "gap_is_direct": false, "least_direct_gap_eV": 3.79, "density_g_per_cm3": 4.18, "volume_Å3_per_atom": 12.53, "magnetic_order": "none", "dimensions_of_bonding": 3, "is_polar": false, "nearest_neighbours_Å": {"Ti–O": 1.75, "Ga–O": 1.83}, "neighbours": {"Ga": "5 O at 1.83 to 2.00 Å", "Ti": "4 O at 1.75 to 1.89 Å [TiO₄ tetrahedron, angles 99 to 115°]", "O1": "2 Ti at 1.79 Å (180° apart)", "O2": "1 Ti at 1.87 Å and 2 Ga at 1.93 and 1.97 Å", "O3": "1 Ti at 1.75 Å and 1 Ga at 1.83 Å (Ti–O–Ga 133°)", "O4": "1 Ti at 1.89 Å and 2 Ga at 1.93 and 2.00 Å"}, "shortest_distances_of_other_pairs_Å": {"Ga–Ga": 2.99, "Ga–Ti": 3.23, "Ti–Ti": 3.58}, "lowest_mixture_of_other_formulas": [{"formula": "TiO2", "space_group": "I4_1/amd", "share_of_atoms": 0.545, "formation_energy_eV_per_atom": -3.326, "structure_is_from": "the Materials Project"}, {"formula": "Ga2O3", "space_group": "C2/m", "share_of_atoms": 0.455, "formation_energy_eV_per_atom": -2.087, "structure_is_from": "the Materials Project"}], "energy_above_that_mixture_meV_per_atom": 97}, "structure": {"cell": {"a": 5.208, "b": 9.813, "c": 5.453, "beta": 98.59}, "sites": [["Ga", "4e", 0.3328, 0.187, 0.6557], ["Ti", "4e", 0.1673, 0.6167, 0.3273], ["O", "2a", 0, 0, 0], ["O", "4e", 0.0962, 0.2239, 0.3457], ["O", "4e", 0.3093, 0.001, 0.647], ["O", "4e", 0.431, 0.7172, 0.5244]], "relaxed_in": "r²SCAN", "before_relaxation": {"source": "a calculated one from the Alexandria database", "space_group": "P2_1/c", "cell": {"a": 5.268, "b": 9.983, "c": 5.58, "beta": 99.59}, "sites": [["Ga", "4e", 0.3286, 0.1896, 0.6607], ["Ti", "4e", 0.1684, 0.6128, 0.3279], ["O", "2a", 0, 0, 0], ["O", "4e", 0.0924, 0.2214, 0.3441], ["O", "4e", 0.3075, 0.0044, 0.651], ["O", "4e", 0.4365, 0.7151, 0.5131]]}}, "notes_on_the_results": {"notes": ["Through its 5 O, Ga shares edges with 2 Ga, and corners with 5 Ti. Through its 4 O, Ti shares corners with 5 Ga and 1 Ti (Ti–O–Ti 180°).", "The TiO₂ in the mixture lies 14 meV per atom below its usual form, which is in space group P4_2/mnm (COD 9001681).", "No moments survive from a start with parallel spins.", "The band gap is indirect, from Γ to a point near k = (0.2, 0, −0.35). The least direct gap lies at Γ. Here k is in the reciprocal axes of the conventional cell."]}, "run_times": {"relaxation_and_ground_state": ["The learned potential PET-MAD, first guess at the structure, which DFT may not use (22 atoms): 12 s on 4 vCPUs (Intel Xeon).", "r²SCAN single point, 2 runs (22 atoms): 24 s (40 k-points, spin-polarised) and 28 s (144 k-points) on 4 vCPUs (Intel Xeon).", "r²SCAN relaxation (22 atoms, 40 k-points, 7 steps): 14 s on 16 vCPUs (Intel Xeon).", "r²SCAN single point with band energies, 2 runs (22 atoms, 40 k-points): 22 s (bands at 89 k-points) and 24 s (bands at 16 k-points) on 4 vCPUs.", "Together these used 11 vCPU-minutes."]}}